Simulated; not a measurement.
{"formula": "K2Li2UTe4", "space_group": "C2/m", "property": "Bader charges", "method": {"name": "r²SCAN+rVV10, with Bader's analysis of the density", "program": "our DFT code", "known_error": "In our tests on over 100 crystals, our DFT code's and VASP's mean charges of an element differed by 0.01 e in the median, and by about 0.3 e at most, in perchlorates, where our DFT code's match a calculation with all the electrons."}, "notes": ["Sites are numbered by element in the order of the structure's list, and are given only where an element's atoms differ by 0.05 e or more.", "A Bader charge is not an oxidation state: in a salt it's usually smaller, and in an alloy it also counts how the atoms share the space.", "Our own script averages the atoms' charges, and gives any maximum of the density on a bond between two like atoms of a non-metal or metalloid to those atoms.", "The values leave out spin–orbit coupling.", "The remaining notes are on the crystal's structure and ground state.", "A partly filled 5f shell has several states in r²SCAN, and a calculation can end in one that is up to 0.1 eV per atom above the lowest, with another gap and another ranking of the magnetic orders.", "The ground state's moments on uranium are the spins alone, without the orbital moments that spin–orbit coupling brings. The real moments on uranium, and their order, may be quite different, or they may vanish.", "With moments on an open 5f shell, the gap in r²SCAN+rVV10 was typically one to two thirds of HSE06's in our tests, both without spin–orbit coupling, which may narrow them.", "With spin–orbit coupling a gap in r²SCAN+rVV10 is usually too narrow, so it needn't be nearer the real one than the gap without.", "r²SCAN+rVV10 can choose the wrong magnetic order, or give one to a crystal that really has none."], "structure": {"cell": {"a": 16.342, "b": 4.535, "c": 8.254, "beta": 110.64}, "sites": [["K", "4i", 0.1361, 0, 0.5641], ["Li", "4i", 0.3172, 0, 0.0093], ["U", "2a", 0, 0, 0], ["Te", "4i", 0.1986, 0, 0.1875], ["Te", "4i", 0.4855, 0, 0.2436]], "relaxed_in": "r²SCAN+rVV10", "starting_structure": "a calculated one from the Alexandria database"}, "values": {"mean_charges_e": {"K": 0.81, "Li": 0.87, "U": 1.8, "Te": -1.29}, "charges_of_unlike_sites_e": {"Te1": -1.38, "Te2": -1.19}, "mean_basin_volumes_Å3": {"K": 23.1, "Li": 3.9, "U": 22.9, "Te": 52.3}}, "ground_state": {"method": "r²SCAN+rVV10", "program": "our DFT code", "energy_above_hull_meV_per_atom": 0, "magnetic_order": "antiferromagnetic"}, "run_times": {"this_property": ["Our DFT code, r²SCAN+rVV10 single point with Bader charges, with its SCF unconverged (18 atoms, 192 k-points, spin-polarised): 19 min on 16 vCPUs (Intel Xeon).", "Our DFT code, r²SCAN+rVV10 single point with Bader charges (18 atoms, 192 k-points, spin-polarised): 14 min on 32 vCPUs (AMD EPYC).", "Together these used 13 vCPU-hours."]}}